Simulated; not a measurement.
{"formula": "AgPN2", "space_group": "I-42d", "property": "infrared spectrum", "method": {"name": "r²SCAN, from the harmonic vibrations at Γ and the Born charges", "program": "dft", "known_error": "In our tests of r²SCAN on 200 measured infrared and Raman lines of 41 crystals, half of the frequencies were within 1.6% and nine in ten within 7%, soft ones worst, but no intensity was compared with a measurement."}, "notes": ["By symmetry, the optical modes are A1 + 3B1, seen in Raman spectra alone; 3B2 + 6E, seen in both Raman and infrared spectra; and 2A2, seen in neither.", "Only a few kinds of bond are examined in naming a mode's motion, so it may also stretch others.", "The lines are at their harmonic, transverse frequencies. Stability away from Γ wasn't calculated. Intensities are areas, averaged over directions and for a mole of the formula as it's written. A relative one has the largest as 100, and is null where symmetry forbids the line. Brackets give the direction of the field that is absorbed. Only the main shares of the kinetic energy are given.", "The remaining notes are on the crystal's structure and ground state.", "The gap in r²SCAN is typically 20 to 30% too narrow, by our tests."], "structure": {"cell": {"a": 4.868, "c": 7.447}, "sites": [["Ag", "4a", 0, 0, 0], ["P", "4b", 0, 0, 0.5], ["N", "8d", 0.3785, 0.25, 0.125]], "relaxed_in": "r²SCAN", "starting_structure": "a calculated one from the Alexandria database"}, "values": {"infrared_active_lines": 9, "strongest_line_cm-1": 1006, "its_intensity_km_per_mol": 2023, "total_intensity_km_per_mol": 5555, "highest_polar_longitudinal_frequency_cm-1": 1131, "lines": [{"frequency_cm-1": 97, "symmetry": "B1", "relative_intensity": null, "raman_active": true, "kinetic_energy": "Ag 100%"}, {"frequency_cm-1": 99, "symmetry": "E (⊥ c)", "relative_intensity": 0, "raman_active": true, "kinetic_energy": "Ag 96%"}, {"frequency_cm-1": 136, "symmetry": "B2 (∥ c)", "relative_intensity": 1, "raman_active": true, "kinetic_energy": "P 36%, Ag 35%, N 29%"}, {"frequency_cm-1": 170, "symmetry": "E (⊥ c)", "relative_intensity": 4, "raman_active": true, "kinetic_energy": "P 35%, Ag 35%, N 29%"}, {"frequency_cm-1": 325, "symmetry": "E (⊥ c)", "relative_intensity": 3, "raman_active": true, "kinetic_energy": "N 94%"}, {"frequency_cm-1": 474, "symmetry": "A2", "relative_intensity": null, "raman_active": false, "kinetic_energy": "N 100%"}, {"frequency_cm-1": 488, "symmetry": "B2 (∥ c)", "relative_intensity": 32, "raman_active": true, "kinetic_energy": "N 71%, P 29%"}, {"frequency_cm-1": 510, "symmetry": "A1", "relative_intensity": null, "raman_active": true, "kinetic_energy": "N 100%"}, {"frequency_cm-1": 531, "symmetry": "E (⊥ c)", "relative_intensity": 44, "raman_active": true, "kinetic_energy": "P 52%, N 47%"}, {"frequency_cm-1": 573, "symmetry": "B1", "relative_intensity": null, "raman_active": true, "kinetic_energy": "N 96%"}, {"frequency_cm-1": 664, "symmetry": "B1", "relative_intensity": null, "raman_active": true, "kinetic_energy": "P 96%"}, {"frequency_cm-1": 706, "symmetry": "E (⊥ c)", "relative_intensity": 38, "raman_active": true, "kinetic_energy": "P 75%, N 25%", "motion": "stretches P–N"}, {"frequency_cm-1": 1006, "symmetry": "E (⊥ c)", "relative_intensity": 100, "raman_active": true, "kinetic_energy": "N 84%, P 16%", "motion": "stretches P–N"}, {"frequency_cm-1": 1006, "symmetry": "B2 (∥ c)", "relative_intensity": 53, "raman_active": true, "kinetic_energy": "N 84%, P 16%", "motion": "stretches P–N"}, {"frequency_cm-1": 1099, "symmetry": "A2", "relative_intensity": null, "raman_active": false, "kinetic_energy": "N 100%", "motion": "stretches P–N"}]}, "ground_state": {"method": "r²SCAN", "program": "dft", "energy_above_hull_meV_per_atom": 114, "magnetic_order": "none"}, "notes_on_the_results": {"notes": ["The Born charges, as means over directions and each element's atoms, are 1.22 for Ag, 4.39 for P and −2.80 for N. A line's dipole needn't follow from the mean Born charges, since their principal values run from −4.19 to −1.97 for N."]}, "run_times": {"this_property": ["r²SCAN DFPT Γ-point phonons, permittivity and Born charges with their ground state (8 atoms, 5×5×5 k-mesh, further k-points of its own for the field's response): 36 s on 4 vCPUs (AMD EPYC)."]}}